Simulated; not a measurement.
{"step": "cyclo[CH(CH2CH3)CH2CH2CH2CH2CH2]* → cyclo[C(CH2CH3)CH2CH2CH2CH2CH2]* + H*", "face": "Ru(10-15)", "about": "Part of a network of reactions for the thermal atomic layer deposition of Ru on itself. The slab was cut from the crystal at rev-vdW-DF2's lattice (a = 2.711, c = 4.276 Å), and is 7.2 Å thick, with its lowest 50% of atoms held. It has narrow (0001) terraces, between steps of both close-packed sorts. In rev-vdW-DF2's tests of this slab with Cl, CO and an adatom, a finer k-mesh than the energies' moved an energy of adsorption by up to 0.01 eV (0.6%), a wider cell (where the site was the same) by 0.01 eV (0.6%), and more held layers by 0.13 eV (7.0%), where the percentages are of those energies' mean size.", "method": "Plane-wave PAW DFT in our DFT code. rev-vdW-DF2 made the structures and vibrations, from starts that learned potentials proposed, and r²SCAN+rVV10, optB88-vdW and RPBE are single points on those structures. optB88-vdW is close kin to rev-vdW-DF2, so their agreement shows little, and RPBE has no dispersion, so it binds large fragments too weakly. A star marks what is adsorbed. Each fragment is alone in its cell on a clean face, where a film that grows is crowded and rough. Energies are electronic, with no zero-point energy unless they say so. The slab is Ru80, with its lowest 40 atoms held, in a cell of 1.35 nm² by 25 Å, with a dipole correction. Its k-mesh is 2×2 shifted for structures and 3×3 for energies, which are extrapolated from a Gaussian smearing of 0.2 eV. Each energy had a search for lower electronic states. rev-vdW-DF2's also tested for a magnet, and the other methods have spin only where it found one. Wavenumbers are with the slab held still, so by the reduced mass the stretch of a bond to one of its atoms is too low, by up to about half where that atom is much the lighter. Reactants and products are each at their lowest found, and apart, from runs that aren't among those timed here. Free molecules and solids were relaxed in rev-vdW-DF2 too, in cells and meshes of their own, and each method has one cutoff for them and the slab. Atoms count as bonded within 1.22 times the sum of their covalent radii plus 0.1 Å, and hollows of different stacking aren't told apart.", "search": "The learned potential PET-MAD began 18 scans and 40 guesses with the bonds half made, and refined the lowest, which it also tried at 24 other places. Another learned potential climbed from 32 copies of the lowest tops. DFT tried 3 of the lowest paths, and a lower one may exist. Moves between sites and conformers are taken to be faster than the step. One calculator jumped between all these structures, which is the likely cause of any warning on its trajectory's energy.", "known_errors": ["Against 15 barriers of small molecules on Ru, Rh, Ir and NiAl, derived from measurements (three are those of functionals that match molecular beams, one of them RPBE), the mean absolute error was 0.41 eV (46% of the mean size) in rev-vdW-DF2, 0.50 (55%) in r²SCAN+rVV10, 0.35 (39%) in optB88-vdW and 0.16 (18%) in RPBE. On average rev-vdW-DF2 put the 7 from the gas 0.56 eV (77%) too low, the 5 splittings on the surface 0.29 eV (31%) too low and the 3 recombinations 0.28 eV (22%) too high. In rev-vdW-DF2, 29 differences between them of over 0.2 eV (0.87 on average) were 58% off, and 86% had the right sign. So rev-vdW-DF2 missed our pass mark (0.2 eV and 25%, with differences under 50% off and 85% right in sign). RPBE met it. Trends between faces are barely tested. No measured case had a halogen, a precursor or a large ligand, or was on Mo or a silicide.", "A random 162 steps were searched again on PET-MAD alone, about three times as hard and from another seed. In rev-vdW-DF2 its top was over 0.1 eV lower (about 14% of a typical barrier) in 24, and that much higher in 11. Only 10 of the lower ones were converged saddles that lead to the products, and those were at most 0.5 eV lower.", "As a test of the program alone, VASP made r²SCAN+rVV10 single points on the same structures for 1099 steps of smaller fragments without spin. Its barriers differed from our DFT code's by a mean 0.004 eV (0.6% of their mean size), and by at most 0.03."], "outcome": "The top is a saddle that was converged on DFT's forces, with a negative curvature along its mode. DFT relaxations from its two sides gave the structures before and after it. Those could stop at 0.05 eV/Å, so either may be a shelf and no true minimum.", "top_above_the_reactants_eV": {"rev-vdW-DF2": 0.61, "r²SCAN+rVV10": 0.64, "optB88-vdW": 0.71, "RPBE": 0.97, "range": "0.36 eV, 49% of their mean size (0.10 eV without RPBE)"}, "top_above_the_free_molecule_eV": {"rev-vdW-DF2": -0.54, "r²SCAN+rVV10": -0.84, "optB88-vdW": -0.5, "RPBE": 1.31, "range": "2.15 eV, 270% of their mean size (0.34 eV without RPBE)", "signs": "differ, but only by RPBE's"}, "reaction_energy_eV": {"rev-vdW-DF2": -0.23, "r²SCAN+rVV10": -0.25, "optB88-vdW": -0.15, "RPBE": 0.16, "range": "0.41 eV, 208% of their mean size (0.10 eV without RPBE)", "signs": "differ, but only by RPBE's"}, "rates": {"about": "By transition-state theory, at kT/h over the highest in free energy of the top and the two sides, with no tunnelling, diffusion or count of equivalent paths. Where two fragments meet, a constant is per site, and is to be multiplied by both coverages. The adsorbate's atoms vibrate harmonically on a rigid slab, with imaginary modes and those under 50 cm⁻¹ raised to that, which understates the entropy of what is loosely bound.", "°C": [200, 300, 400], "forward": {"rev-vdW-DF2_zero_point_change_to_the_top_eV": -0.19, "rev-vdW-DF2_prefactor_over_the_top_at_300_°C_per_s": "1.6e+12", "log10_rate_constant_per_s": {"rev-vdW-DF2": [7.7, 8.5, 9.1], "r²SCAN+rVV10": [7.3, 8.2, 8.9], "optB88-vdW": [6.6, 7.6, 8.3], "RPBE": [3.8, 5.3, 6.4], "range": [3.9, 3.2, 2.7], "range_without_RPBE": [1.1, 0.9, 0.8]}}, "backward": {"rev-vdW-DF2_zero_point_change_to_the_top_eV": 0.02, "rev-vdW-DF2_prefactor_over_the_top_at_300_°C_per_s": "8.3e+12", "log10_rate_constant_per_s": {"rev-vdW-DF2": [3.7, 5.3, 6.5], "r²SCAN+rVV10": [3.2, 4.9, 6.1], "optB88-vdW": [3.5, 5.2, 6.3], "RPBE": [4.0, 5.6, 6.7], "range": [0.8, 0.7, 0.6], "range_without_RPBE": [0.5, 0.4, 0.4]}}, "from_the_gas": {"about": "Of an ideal gas that is trapped at every collision, and then either leaves or takes this step, on 15 sites a nm².", "collisions_per_site_and_s_at_10_Pa": [7600.0, 6900.0, 6400.0], "log10_chance_per_collision": {"rev-vdW-DF2": [0.0, 0.0, -0.1], "r²SCAN+rVV10": [0.0, 0.0, 0.0], "optB88-vdW": [0.0, 0.0, -0.1], "RPBE": [-16.9, -14.7, -13.2], "range": [16.9, 14.7, 13.2], "range_without_RPBE": [0.0, 0.0, 0.1]}}}, "in_rev-vdW-DF2": {"apart": {"cyclo[CH(CH2CH3)CH2CH2CH2CH2CH2]*": "C to 1 Ru", "cyclo[C(CH2CH3)CH2CH2CH2CH2CH2]*": "C to 1 Ru (×2); H to 1 Ru", "H*": "H to 2 Ru"}, "along_the_path": {"before": {"eV_against_the_top_on_the_structures_mesh": -0.32, "parting_C8–H9_Å": 1.14, "bonded": "no bond to the slab"}, "top": {"eV_against_the_top_on_the_structures_mesh": 0.0, "parting_C8–H9_Å": 1.48, "bonded": "C to 1 Ru (×2); H to 1 Ru (×2)"}, "after": {"eV_against_the_top_on_the_structures_mesh": -0.47, "parting_C8–H9_Å": 2.33, "bonded": "C to 1 Ru (×2); H to 1 Ru; H to 2 Ru"}}, "at_the_top": {"bonds_to_the_slab_Å": {"C5–Ru(s)": [2.33], "H6–Ru(s)": [1.8], "C8–Ru(s)": [2.27], "H9–Ru(s)": [1.74]}, "own_bonds_Å": {"C1–C5": 1.53, "C5–H6": 1.22, "C5–C8": 1.52, "C8–C10": 1.53, "C10–C13": 1.52, "C13–C16": 1.53, "C16–C19": 1.52, "C8–C22": 1.53, "C19–C22": 1.52}, "bader_charge_e": -0.03, "bader_charges_e": {"C1": 0.03, "C5": -0.05, "C8": -0.09, "C10": 0.04, "C13": 0.03, "C16": 0.04, "C19": 0.04, "C22": 0.04}, "work_function_eV": {"clean": 4.87, "with_it": 3.96}, "d_band_centre_of_the_bonded_atoms_when_clean_eV": -1.32, "largest_move_of_a_slab_atom_Å": 0.13, "wavenumbers_cm-1": "839i 52 57 68 106 118 142 209 230 245 264 294 346 370 441 452 458 551 658 717 732 757 832 835 888 901 909 979 1019 1028 1043 1071 1076 1076 1096 1113 1160 1195 1207 1241 1245 1287 1299 1302 1309 1324 1334 1361 1373 1379 1384 1390 1424 1427 1439 1656 1689 1792 2715 2737 2776 2804 2892 2902 2907 2924 2937 2952 2969 2969 2991 3012", "structure_Å": "C1 0.00 0.00 3.00; H2 -0.31 0.93 2.50; H3 1.10 0.00 3.04; H4 -0.38 0.01 4.03; C5 -0.49 -1.24 2.26; H6 0.25 -1.25 1.29; H7 -0.11 -2.16 2.73; C8 -1.99 -1.40 2.01; H9 -2.57 -1.47 0.65; C10 -2.49 -2.75 2.53; H11 -2.21 -2.82 3.60; H12 -1.95 -3.57 2.01; C13 -3.99 -2.96 2.40; H14 -4.29 -3.92 2.85; H15 -4.25 -3.05 1.31; C16 -4.79 -1.80 2.99; H17 -5.87 -1.95 2.81; H18 -4.65 -1.77 4.09; C19 -4.34 -0.47 2.38; H20 -4.61 -0.47 1.29; H21 -4.90 0.38 2.81; C22 -2.85 -0.23 2.50; H23 -2.57 0.70 1.96; H24 -2.60 -0.06 3.57; Ru(s) -0.97 -1.31 -0.02"}}, "notes": ["In RPBE the reactant lies above the free molecule at this structure, so that method's rates here mean little.", "No barrier was sought between the gas and its adsorbed state."], "run_times": ["a search for a fragment's poses with the learned potential PET-MAD (104 atoms): 858 s on 16 vCPUs (AMD EPYC).", "a search for a step's saddles with the learned potential PET-MAD (104 atoms): 1,074 s on 16 vCPUs (Intel Xeon).", "rev-vdW-DF2 search for a saddle and its ends in our DFT code, with the learned potential PET-MAD choosing the steps, 2 runs (104 atoms): 499 to 956 s each on 16 vCPUs (AMD EPYC).", "rev-vdW-DF2 relaxation of a slab in our DFT code (80 atoms): 45 s on 16 vCPUs (AMD EPYC).", "rev-vdW-DF2 single point on a slab in our DFT code, with a search for lower electronic states, 3 runs (80 to 104 atoms): 31 to 531 s each on 16 vCPUs (AMD EPYC).", "r²SCAN+rVV10 single point on a slab in our DFT code, with a search for lower electronic states, 2 runs (80 to 104 atoms): 170 to 265 s each on 16 vCPUs (AMD EPYC).", "optB88-vdW single point on a slab in our DFT code, with a search for lower electronic states, 2 runs (80 to 104 atoms): 45 to 112 s each on 16 vCPUs (AMD EPYC).", "RPBE single point on a slab in our DFT code, with a search for lower electronic states, 2 runs (80 to 104 atoms): 39 to 111 s each on 16 vCPUs (AMD EPYC, Intel Xeon).", "searches for saddles and their ends with a learned potential, and not DFT (104 atoms): 28 s on one shared H100.", "rev-vdW-DF2 force constants of an adsorbate by finite differences in our DFT code, 4 runs (104 atoms): 875 to 2,212 s each on 16 vCPUs (AMD EPYC, Intel Xeon)."]}